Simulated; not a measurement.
{"molecule": "SbH2I", "what": "The cross section and rate for the ionisation of dihydridoiodoantimony by electrons, with its polarisability, in the gas", "formula": "H2ISb", "about": "Each species is calculated as one molecule in vacuum, in its lowest form found. Molecules are chosen to fill series, and some have never been made.", "series": ["The ions of MH2I, in the gas", "The ions of SbH2X, in the gas", "The ions of SbH₃₋ₙIₙ, in the gas"], "method": {"structure": "The lowest form found of the neutral, a singlet, from starts that the learned potential OrbMol-v2 proposed. It was relaxed in ωB97X-D3(BJ), in PySCF.", "cross_section": "The binary-encounter-Bethe (BEB) model of Kim and Rudd (Phys. Rev. A 50, 3954), a formula with no fitted constant, on the binding and kinetic energies of Hartree–Fock orbitals from PySCF 2.15.1. Those are in def2-TZVP. The level with the largest share (90%) of the orbital that ωB97X-D3(BJ)'s ion lacks is moved to ωB97M-V's vertical ionisation energy, as is any that lies above that, and the others keep Hartree–Fock's energies, which are often too deep. The rates depend strongly on those levels, so they're rougher than the peak. It's the total over all the ions that a collision gives, but leaves out excitation followed by autoionisation. Orbitals of like energies are listed together. Atoms beyond Ne have that basis uncontracted, and SBKJC core potentials, after Huo and Kim (Chem. Phys. Lett. 319, 576). Ionisation from those cores is left out.", "on_G₀W₀'s_levels": "The same sum, on ωB97X-D3(BJ)'s orbitals in that basis, with their binding energies from PySCF's G₀W₀ (density-fitted, by analytic continuation), and with no level moved. Each estimates a band of the photoelectron spectrum, without spin–orbit coupling, though beyond about 20 eV a real band often breaks up into satellites. Levels that DFT puts deeper than 40 eV only keep DFT's energies, and are marked so. A level's make-up is Löwdin's, in the free atoms' orbitals.", "dipole_and_polarisability": "ωB97M-V without its VV10 term, in PySCF, with all electrons in x2c-TZVPPall and diffuse functions. The polarisability is the electronic part alone, from the dipole in small static fields."}, "checks_against_measurements": ["On 13 measured peak cross sections of main-group molecules (etchants, CO2 and halides of Si, Ga, Ge and Sn), BEB on Hartree–Fock's levels is off by a mean of 1.54 Å² (20.6%), and it misses the limits that were set beforehand (20% in values, 50% in their differences, and 85% of those with the right sign). Its mean signed error is -9.8%, and its largest is 3.71 Å². Its differences between related molecules are 38% off, and 10 of the 11 that are clearly not zero have the right sign. On those 13, BEB on G₀W₀'s levels is off by 22.7%, and misses the limits too. On 7 more (alcohols, oxides of nitrogen and C2H2), which are too few to judge, the two are off by 12.5% and 20.6%, or 16.1% and 19.5% with a rough value for SiMe4.", "The rates, and the cross sections away from the peak, aren't checked.", "On 240 measured photoelectron bands up to 20 eV, of 50 small closed-shell molecules with no metal (matched in order), G₀W₀ is off by a mean of 0.24 eV (1.6%) and at most 1.0 eV, which passes the limit of 3% that was set beforehand. On 58 measured first bands of closed shells, many with heavy atoms, G₀W₀ is off by a mean of 0.15 eV (1.3%) and at most 0.5 eV, which passes the limit of 3% that was set beforehand. Radicals' aren't checked.", "On 16 measured polarisabilities (of hydrides, halides, three metallocenes and OsO4), ωB97M-V is off by a mean of 0.31 Å³ (3.6%), which passes the limit of 6% that was set beforehand, as do its trends. It had no case like this one, so this counts as unchecked."], "vertical_ionisation_energy_eV": {"ωB97M-V": 9.15, "PBE0-D3(BJ)": 9.03, "r²SCAN-D4": 8.98, "B2GP-PLYP-D3(BJ)": 9.08, "CCSD(T)": 9.12}, "Hartree–Fock_orbitals_[binding_eV,kinetic_eV,electrons]": [[9.4, 12.9, 2, "moved to the ionisation energy"], [10.1, 13.3, 2], [10.8, 11.6, 2], [12.3, 12.1, 2], [13.4, 12.4, 2], [20.1, 9.2, 2], [24.5, 9.1, 2]], "BEB_cross_section_Å²": {"10 eV": 0.22, "12 eV": 1.34, "15 eV": 3.5, "20 eV": 6.35, "30 eV": 9.47, "50 eV": 11.0, "70 eV": 10.7, "100 eV": 9.65, "200 eV": 6.89, "500 eV": 3.73, "1000 eV": 2.18}, "its_peak": {"eV": 52, "Å²": 11.0}, "BEB_rate_coefficient_for_Maxwellian_electrons_m³_per_s": {"kT = 2 eV": {"value": 6.3e-16, "with_the_methods'_highest_and_lowest_ionisation_energies": [6.3e-16, 6.7e-16]}, "kT = 3 eV": {"value": 4.4e-15, "with_the_methods'_highest_and_lowest_ionisation_energies": [4.4e-15, 4.6e-15]}, "kT = 5 eV": {"value": 2.4e-14, "with_the_methods'_highest_and_lowest_ionisation_energies": [2.4e-14, 2.5e-14]}, "kT = 10 eV": {"value": 1e-13, "with_the_methods'_highest_and_lowest_ionisation_energies": [1e-13, 1e-13]}}, "on_G₀W₀'s_levels": {"G₀W₀_levels_[binding_eV,kinetic_eV,electrons,make-up]": [[9.3, 13.4, 2, "59% I 5p, 24% Sb 5p"], [9.8, 13.6, 2, "92% I 5p"], [10.6, 11.5, 2, "57% I 5p, 33% Sb 5p"], [11.9, 12.3, 2, "44% I 5p, 33% Sb 5p"], [12.8, 12.4, 2, "51% H 1s, 41% Sb 5p"], [18.3, 9.4, 2, "52% Sb 5s, 25% H 1s"], [21.4, 9.2, 2, "77% I 5s"]], "BEB_cross_section_Å²": {"10 eV": 0.225, "12 eV": 1.43, "15 eV": 3.79, "20 eV": 6.78, "30 eV": 10.1, "50 eV": 11.6, "70 eV": 11.3, "100 eV": 10.2, "200 eV": 7.22, "500 eV": 3.89, "1000 eV": 2.28}, "its_peak": {"eV": 52, "Å²": 11.6}, "BEB_rate_coefficient_for_Maxwellian_electrons_m³_per_s": {"kT = 2 eV": 6.8e-16, "kT = 3 eV": 4.7e-15, "kT = 5 eV": 2.6e-14, "kT = 10 eV": 1.1e-13}, "agreement": "Its first level, at 9.28 eV, is within 1% of ωB97M-V's vertical ionisation energy without its spin–orbit shift. Its peak is 6% above that on Hartree–Fock's levels, and its rate at kT = 3 eV is 7% above theirs."}, "in_ωB97M-V": {"dipole_moment_D": 1.94, "mean_polarisability_Å³": 11.9}, "atoms_in_ωB97X-D3(BJ)_Å": "Sb 0.000 0.000 0.000; H 0.098 1.478 -0.835; H -0.602 0.777 1.388; I 2.544 0.058 0.832", "run_times": ["ωB97X-D3(BJ) relaxations of a neutral species, with its vibrations, and its single points in four functionals and with spin–orbit coupling, and its ions at that structure, its Hartree–Fock orbitals and its dipole in small fields, in PySCF (4 atoms): 176 s on 4 vCPUs (Intel Xeon).", "ωB97X-D3(BJ) single points of a neutral and its cation, with the neutral's Hartree–Fock orbitals and G0W0 levels, in PySCF (4 atoms): 21 s on 4 vCPUs (Intel Xeon)."]}